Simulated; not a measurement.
{"formula": "Na2Li2PdO4", "space_group": "C2/m", "property": "spin–orbit splittings at the band edges", "method": {"name": "r²SCAN with spin–orbit coupling", "program": "dft", "known_error": "In our tests on 11 semiconductors with no atom heavier than tellurium, r²SCAN's split-off energies were typically 5% under the measured ones (in Carrier and Wei, arXiv:cond-mat/0403409), while its gaps are usually too narrow, and its spin splittings have had only one test against measurement (Sakano et al., arXiv:1205.3005)."}, "notes": ["The bands, and so the gap, were made self-consistent with spin–orbit coupling, with no atom moved.", "The crystal has an inversion, which with time reversal keeps every level twofold, so no band's spins are split.", "Coordinates of k are in the reciprocal axes of the conventional cell.", "The remaining notes are on the crystal's structure and ground state.", "In our tests on compounds of Rh, Ir, Pd, Pt or Au with oxygen or a halogen, the gap in r²SCAN was typically 30 to 50% narrower than HSE06's, which may itself be too wide."], "structure": {"cell": {"a": 11.508, "b": 3.123, "c": 5.874, "beta": 116.83}, "sites": [["Na", "4i", 0.1502, 0, 0.5325], ["Li", "4i", 0.3234, 0, 0.0189], ["Pd", "2a", 0, 0, 0], ["O", "4i", 0.2011, 0, 0.1698], ["O", "4i", 0.4977, 0, 0.7723]], "relaxed_in": "r²SCAN", "starting_structure": "a calculated one from the Alexandria database"}, "values": {"r²SCAN_gap_without_the_coupling_eV": 1.27, "r²SCAN_gap_with_the_coupling_eV": 1.27, "valence_top_at": "zone-boundary point k = (1, 0, 0)", "conduction_bottom_at": "near k = (0.52, 0.31, −0.5)", "valence_spin_splitting_meV": 0, "valence_spin_splitting_coefficient_α_eV_Å": 0, "conduction_spin_splitting_meV": 0, "conduction_spin_splitting_coefficient_α_eV_Å": 0}, "ground_state": {"method": "r²SCAN", "program": "dft", "energy_above_hull_meV_per_atom": 61, "magnetic_order": "none"}, "notes_on_the_results": {"notes": ["Without the coupling, neither edge is a threefold level that lies clear of the other bands, so no split-off energy is given."]}, "run_times": {"this_property": ["r²SCAN+SOC single point with band energies (9 atoms, 96 k-points, with a search for the band edges over many further k-points): 5 s on 16 vCPUs (AMD EPYC)."]}}